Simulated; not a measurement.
{"formula": "Zr4SnSiC2", "space_group": "P-6m2", "property": "relaxed structure and formation energy", "method": {"name": "r²SCAN", "program": "dft", "known_error": "On alloys and other crystals with few anions or none in our tests, it missed measured formation enthalpies by 0.05 eV per atom and volumes by 1.5% on average. Its competing phases and elements may have used any of our builds. Put on one zero, their energies agreed within 0.13 meV per atom in nine of ten, but about one magnetic run in fifty ended in another state."}, "notes": ["A learned potential took the relaxation's first steps, and DFT finished it. No distortion of lower symmetry was looked for, except any that an order of spins or orbitals brings, so the crystal may be unstable against one.", "The values with spin–orbit coupling rest on a further run, with no atom moved. All the others leave it out.", "The hull is built from a list of measured and predicted phases of these elements, in the same method. Most of those were relaxed by a learned potential and then loosely by DFT, which in a few left the potential's cell as it was.", "In our tests the cohesive energies of 22 transition metals missed by 0.4 eV per atom on average, and a compound carries its elements' errors in proportion.", "The states at the Fermi level are averaged over about 0.1 eV.", "A label such as Zr1 counts that element's sites, in the structure's order.", "Our list of phases has no other structure of this formula, so none was compared.", "r²SCAN puts grey tin, the reference for Sn, about 0.1 eV per atom too far below white tin, the metal (against the real difference in Mehl et al., arXiv:2010.07168). So a metal's formation energy can be about 0.1 eV too high for each Sn atom, as our fit to measured intermetallics also finds, with a wide scatter. That changes its energy above the hull only where elemental Sn is a competing phase."], "values": {"formation_energy_eV_per_atom": -0.857, "energy_above_hull_meV_per_atom": 101, "cohesive_energy_eV_per_atom": 6.6, "band_gap_eV": 0.0, "states_at_fermi_level_per_eV_per_atom": 0.31, "unenhanced_sommerfeld_coefficient_mJ_per_K2_per_mol_of_atoms": 0.74, "density_g_per_cm3": 6.49, "volume_Å3_per_atom": 17.14, "magnetic_order": "none", "formation_energy_with_spin_orbit_eV_per_atom": -0.858, "band_gap_with_spin_orbit_eV": 0.0, "states_at_fermi_level_with_spin_orbit_per_eV_per_atom": 0.31, "dimensions_of_bonding": 3, "is_polar": false, "nearest_neighbours_Å": {"Zr–C": 2.3, "Zr–Si": 2.84, "Zr–Sn": 3.1}, "neighbours": {"Zr1": "3 C at 2.32 Å, 3 Si at 2.84 Å and 9 Zr (3 at 3.19 and 6 at 3.35 Å)", "Zr2": "3 C at 2.30 Å, 3 Sn at 3.10 Å and 9 Zr (3 at 3.19 and 6 at 3.35 Å)", "Sn": "6 Zr at 3.10 Å and 6 Sn at 3.35 Å [anticuboctahedron]", "Si": "6 Zr at 2.84 Å [distorted trigonal prism]", "C": "6 Zr (3 at 2.30 and 3 at 2.32 Å) [CZr₆ octahedron, angles 87 to 93°]"}, "shortest_distances_of_other_pairs_Å": {"Si–Si": 3.35}, "lowest_mixture_of_other_formulas": [{"formula": "Zr3SnC2", "space_group": "P6_3/mmc", "share_of_atoms": 0.75, "formation_energy_eV_per_atom": -0.951, "structure_is_by_analogy": true}, {"formula": "ZrSi", "space_group": "Cmcm", "share_of_atoms": 0.25, "formation_energy_eV_per_atom": -0.98, "structure_is_from": "the Materials Project"}], "energy_above_that_mixture_meV_per_atom": 101}, "structure": {"cell": {"a": 3.352, "c": 14.093}, "sites": [["Zr", "2g", 0, 0, 0.3524], ["Zr", "2h", "1/3", "2/3", 0.1723], ["Sn", "1a", 0, 0, 0], ["Si", "1d", "1/3", "2/3", 0.5], ["C", "2i", "2/3", "1/3", 0.2611]], "relaxed_in": "r²SCAN", "before_relaxation": {"source": "a calculated one from the Open Quantum Materials Database", "space_group": "P-6m2", "cell": {"a": 3.352, "c": 14.178}, "sites": [["Zr", "2g", 0, 0, 0.3521], ["Zr", "2h", "1/3", "2/3", 0.1719], ["Sn", "1a", 0, 0, 0], ["Si", "1d", "1/3", "2/3", 0.5], ["C", "2i", "2/3", "1/3", 0.2607]]}}, "notes_on_the_results": {"notes": ["Through its 3 C, each Zr shares edges with 3 Zr, and corners with 9 Zr (Zr–C–Zr 92 to 179°). That count leaves out Sn and Si.", "The formation energy is relative to ω-Zr (lower in r²SCAN than its usual form), grey Sn, diamond Si and graphite.", "No lower state came from starting with parallel spins."]}, "run_times": {"relaxation_and_ground_state": ["The learned potential PET-MAD, first guess at the structure, which DFT may not use (8 atoms): 12 s on 4 vCPUs (AMD EPYC).", "r²SCAN single point, 5 runs (8 atoms): from 8 s (363 k-points, light settings) to 18 s (900 k-points) on 4 vCPUs (AMD EPYC), summing to 67 s.", "r²SCAN relaxation (8 atoms, 363 k-points, 5 steps): 15 s on 4 vCPUs (AMD EPYC).", "r²SCAN relaxation (8 atoms, 900 k-points, 4 steps): 13 s on 16 vCPUs (AMD EPYC).", "r²SCAN single point with band energies (8 atoms, 432 k-points, bands at 150 k-points): 18 s on 4 vCPUs (AMD EPYC).", "r²SCAN single point with density of states (8 atoms, 162 k-points, 1,296-point k-mesh for the density of states): 19 s on 4 vCPUs (AMD EPYC).", "r²SCAN+SOC single point with density of states (8 atoms, 162 k-points, 1,296-point k-mesh for the density of states): 15 s on 16 vCPUs (AMD EPYC).", "Together these used 16 vCPU-minutes."]}}